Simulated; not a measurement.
{"formula": "SrCuAs", "space_group": "P6_3/mmc", "property": "point defect", "of": {"defect": "C on As's site"}, "method": {"name": "r²SCAN supercell at one k-point, searched from several starting structures in PBEsol, corrected for its size, and set against HSE06's band edges", "program": "VASP 6.6.1, with our DFT code for the band edges and the permittivity, and pydefect 0.10.1 for the correction", "known_error": "Twenty-four acceptors' levels were 0.26 eV from measured ones on average, and mostly too deep; formation energies were 0.5 eV off for Schottky and Frenkel pairs, nearly all in halides, and a like calculation of neutral oxygen vacancies was 0.8 eV off."}, "notes": ["Charges from +1 to −1 were calculated, in a supercell of 48 atoms whose images lie 11.2 Å apart. There, at one mean-value k-point, away from Γ, VASP relaxed eight defect structures with PBEsol, and then, with r²SCAN, the best at each charge that the defect held. A relaxation stops, often at its first step in the second functional, once it is predicted to gain under 4 meV more in the first or 8 meV in the second, and that gain is counted. One that runs out of steps may have up to 50 meV left. The size correction (after Kumagai and Oba) uses a static permittivity of 16.5 to 19.2 by axis.", "Only the nearest neighbours are listed, so longer bonds may be left out."], "caution": "Some of these results are doubtful; see the notes after them.", "structure": {"cell": {"a": 4.248, "c": 8.566}, "sites": [["Sr", "2a", 0, 0, 0], ["Cu", "2c", "1/3", "2/3", 0.25], ["As", "2d", "1/3", "2/3", 0.75]], "relaxed_in": "r²SCAN", "starting_structure": "a calculated one from the Materials Project"}, "values": {"host_band_gap_eV": 0.54, "stable_charges": [0, -1], "further_charges_may_be_stable": true, "transition_levels": [{"charges": "0/-1", "above_valence_band_eV": null, "below_conduction_band_eV": null}], "formation_energy_with_fermi_level_at_valence_band_top_eV": {"0": null, "-1": 2.69}, "formation_energy_with_fermi_level_in_mid_gap_eV": 2.42, "growth_for_these_energies": {"favours_the_defect": "most", "chemical_potentials_from_elements_at_0_K_eV": {"C": 0.0, "As": -1.76}, "in_equilibrium_with": ["elemental C", "elemental Cu", "solid Sr₃As₂ (structure by analogy)"]}}, "ground_state": {"method": "r²SCAN", "program": "our DFT code", "energy_above_hull_meV_per_atom": 0, "magnetic_order": "none"}, "notes_on_the_results": {"notes": ["Aligned by the mean electrostatic potential, HSE06's valence-band top lies 0.31 eV below r²SCAN's, and its conduction-band bottom 0.13 eV above r²SCAN's, whose gap is 0.10 eV with the supercell's settings. Unless it is said below, a deep level stays put while those edges move, so its depth changes by that edge's shift.", "The level (0/−1) isn't settled: at a charge of 0, not every starting structure settled in the search for a distortion that traps its hole. It isn't known whether the defect can turn positive.", "At a charge of −1, it has 3 Cu at 1.98 Å and 6 Sr at 3.19 to 3.22 Å, where As had 3 Cu at 2.45 Å and 6 Sr at 3.26 Å.", "These further numbers aren't settled. By r²SCAN's own states, at 0 and −1, (0/−1) lies 0.28 eV inside the valence band. A carrier in a wide orbital is counted from its band edge there, and moves with it from r²SCAN to HSE06. The energy of so spread a hole depends on the cell. At its one k-point, the perfect crystal's highest filled level lies 0.48 eV below the valence-band top.", "These numbers aren't settled, and are only for information. With the Fermi level at the valence-band top, the formation energy came out at 2.68 eV or less at a charge of 0. A bound isn't a run's energy, but that of the next charge with a weakly bound carrier added.", "The remaining notes are on the crystal's structure and ground state.", "In r²SCAN, a gap as narrow as this crystal's is often half the real one, or less."]}, "run_times": {"this_property": ["Our DFT code, r²SCAN single point (6 atoms, 81 k-points): 6 s on 4 vCPUs (AMD EPYC).", "Our DFT code, HSE06 single point with band energies, 2 runs (6 atoms, 196 k-points): 44 s (bands at 3 k-points) and 57 s (bands at 1 k-point) on 16 vCPUs (AMD EPYC).", "Our DFT code, r²SCAN single point with band energies (6 atoms, 196 k-points, bands at 4 k-points): 8 s on 4 vCPUs (AMD EPYC).", "Our DFT code, r²SCAN DFPT Γ-point phonons, permittivity and Born charges with their ground state (6 atoms, 405 k-points, further k-points of its own for the field's response): 66 s on 16 vCPUs (AMD EPYC).", "pydefect, finite-size charge corrections, 7 runs: 2 to 3 s each on 4 vCPUs, summing to 15 s.", "Its runs, timed or not, include those on the perfect crystal, and any on an element, but not those behind its hull of competing phases."]}}